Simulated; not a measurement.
{"material": "amorphous Zr₀.₆La₀.₄O₁.₁N₀.₄₇ on GaN", "family": "amorphous insulators on GaN and silicon carbide", "design": {"channel": "GaN", "host": "Zr", "guest": "La", "share": 0.4, "nitrogen": 0.3}, "what": "one periodic stack of amorphous Zr₀.₆La₀.₄O₁.₁N₀.₄₇ and GaN(0001), with two interfaces", "formula": "Ga120La16Zr24H18N142O48", "method": "Quenched from the melt with the learned potential PET-MAD, and partly relaxed in r²SCAN with the channel's inner planes held. The barriers use this stack's line-up, HSE06 edges for the channel, and dielectric-dependent PBE0 edges for the vibrating glass. The channel is two mirrored halves, whose backs are capped with hydrogen and face each other across a gap.", "check_against_measurements": {"summary": "Barriers for holes were compared with 18 photoemission values from three groups, mostly of simple oxides on GaN. A change of insulator within one group's values was 0.63 eV off, against 1.03 eV for predicting no change, but among the metal oxides alone it was hardly better than predicting no change. Barriers for electrons failed the same check (1.6 eV off, no better than no change), and oxynitrides, the interface's own dipole and the other properties are unchecked.", "properties": {"barrier for holes": {"bar": "missed, with an error in a change of 0.63 eV, where 0.5 was allowed and predicting no change gives 1.03", "least_change_taken_as_resolved": "0.65 eV"}}, "failed": {"barrier for electrons": "an error in a change of 1.63 eV, against a bar of 0.50 and 1.60 for predicting no change"}}, "known_limit": "Against 12 measured cases on GaN and SiC, ten of this method's conduction edges were within about 0.8 eV, as often high as low. MgO's was about 3 eV too low, and that of an oxide of Al and Ti 1.5 eV too high. So a change in the barrier for electrons between insulators was no better than predicting none.", "caveats": ["By our own rule, a cell is partly crystallised if its cations' strongest Bragg peak is over half a perfect crystal's. Glassy ones have 0.15 to 0.4 of it, and some lie between.", "The hybrid's gaps of these glasses can miss those of real films by about 2 eV either way. Silica's is 9.9 eV against a measured 8.9 (Afanas'ev and Stesmans, 2000), and MgO's barriers on GaN are 2.3 eV for holes and 0.1 for electrons, against a measured 1.2 and 2.8 (Supardan and colleagues, 2019)."], "against_photoemission": "This very pair wasn't compared. In the check's ZrO₂ on GaN, the insulator's conduction edge over the channel's valence edge is 0.32 eV below one group's measured value, and the barrier for holes is 0.75 eV above one group's measured value. Nitrogen moves the valence edge, and this design may miss by another amount.", "quench_ps": 13.8, "partly_crystallised": false, "strongest_bragg_peak_of_the_cations": 0.202, "barriers_ev": {"electrons": 0.957, "holes": -0.103}, "r2scan_gap_at_one_k_point_ev": 1.849, "largest_force_left_ev_angstrom": 0.067, "structure_from_learned_potential": {"lattice_angstrom": [[9.567, 5.524, 0.0], [-9.567, 5.524, 0.0], [0.0, 0.0, 46.133]], "sites_fractional": [["Ga", 0.0005, 0.5052, 0.5979], ["Ga", 0.183, 0.8389, 0.6136], ["Ga", 0.9998, 0.0019, 0.6105], ["Ga", 0.1745, 0.3348, 0.6072], ["Ga", 0.3293, 0.6581, 0.6074], ["Ga", 0.3324, 0.1722, 0.608], ["Ga", 0.5106, 0.5062, 0.6051], ["Ga", 0.6634, 0.8363, 0.6101], ["Ga", 0.5063, 0.0036, 0.6069], ["Ga", 0.6628, 0.3289, 0.6073], ["Ga", 0.8342, 0.6715, 0.6115], ["Ga", 0.8394, 0.1779, 0.6073], ["N", 0.1694, 0.6712, 0.5934], ["N", 0.3385, 0.0066, 0.5952], ["N", 0.1632, 0.1651, 0.594], ["N", 0.3384, 0.4983, 0.5928], ["N", 0.495, 0.8302, 0.5942], ["N", 0.5008, 0.3346, 0.5932], ["N", 0.6746, 0.6763, 0.5938], ["N", 0.8341, 0.0045, 0.5958], ["N", 0.6713, 0.1694, 0.593], ["N", 0.8303, 0.5017, 0.5947], ["N", 0.0079, 0.836, 0.5979], ["N", 0.0097, 0.3406, 0.5931], ["Ga", 0.1701, 0.6709, 0.5508], ["Ga", 0.3335, 0.0005, 0.5526], ["Ga", 0.1659, 0.1655, 0.5518], ["Ga", 0.3339, 0.4997, 0.5511], ["Ga", 0.5001, 0.8331, 0.552], ["Ga", 0.4992, 0.3327, 0.5513], ["Ga", 0.6684, 0.669, 0.5519], ["Ga", 0.8334, 0.9996, 0.5528], ["Ga", 0.6669, 0.1666, 0.5512], ["Ga", 0.8298, 0.5006, 0.5511], ["Ga", 0.0019, 0.8339, 0.554], ["Ga", 0.0012, 0.3318, 0.5504], ["N", 0.0, 0.5, 0.538], ["N", 0.1667, 0.8333, 0.538], ["N", 0.0, 0.0, 0.538], ["N", 0.1667, 0.3333, 0.538], ["N", 0.3333, 0.6667, 0.538], ["N", 0.3333, 0.1667, 0.538], ["N", 0.5, 0.5, 0.538], ["N", 0.6667, 0.8333, 0.538], ["N", 0.5, 0.0, 0.538], ["N", 0.6667, 0.3333, 0.538], ["N", 0.8333, 0.6667, 0.538], ["N", 0.8333, 0.1667, 0.538], ["Ga", 0.0, 0.5, 0.4956], ["Ga", 0.1667, 0.8333, 0.4956], ["Ga", 0.0, 0.0, 0.4956], ["Ga", 0.1667, 0.3333, 0.4956], ["Ga", 0.3333, 0.6667, 0.4956], ["Ga", 0.3333, 0.1667, 0.4956], ["Ga", 0.5, 0.5, 0.4956], ["Ga", 0.6667, 0.8333, 0.4956], ["Ga", 0.5, 0.0, 0.4956], ["Ga", 0.6667, 0.3333, 0.4956], ["Ga", 0.8333, 0.6667, 0.4956], ["Ga", 0.8333, 0.1667, 0.4956], ["N", 0.1667, 0.6667, 0.4817], ["N", 0.3333, 1.0, 0.4817], ["N", 0.1667, 0.1667, 0.4817], ["N", 0.3333, 0.5, 0.4817], ["N", 0.5, 0.8333, 0.4817], ["N", 0.5, 0.3333, 0.4817], ["N", 0.6667, 0.6667, 0.4817], ["N", 0.8333, 1.0, 0.4817], ["N", 0.6667, 0.1667, 0.4817], ["N", 0.8333, 0.5, 0.4817], ["N", 0.0, 0.8333, 0.4817], ["N", 1.0, 0.3333, 0.4817], ["Ga", 0.1667, 0.6667, 0.4393], ["Ga", 0.3333, 1.0, 0.4393], ["Ga", 0.1667, 0.1667, 0.4393], ["Ga", 0.3333, 0.5, 0.4393], ["Ga", 0.5, 0.8333, 0.4393], ["Ga", 0.5, 0.3333, 0.4393], ["Ga", 0.6667, 0.6667, 0.4393], ["Ga", 0.8333, 1.0, 0.4393], ["Ga", 0.6667, 0.1667, 0.4393], ["Ga", 0.8333, 0.5, 0.4393], ["Ga", 0.0, 0.8333, 0.4393], ["Ga", 1.0, 0.3333, 0.4393], ["N", 0.0, 0.5, 0.4254], ["N", 0.1667, 0.8333, 0.4254], ["N", 0.0, 0.0, 0.4254], ["N", 0.1667, 0.3333, 0.4254], ["N", 0.3333, 0.6667, 0.4254], ["N", 0.3333, 0.1667, 0.4254], ["N", 0.5, 0.5, 0.4254], ["N", 0.6667, 0.8333, 0.4254], ["N", 0.5, 0.0, 0.4254], ["N", 0.6667, 0.3333, 0.4254], ["N", 0.8333, 0.6667, 0.4254], ["N", 0.8333, 0.1667, 0.4254], ["Ga", 0.0, 0.5, 0.383], ["Ga", 0.1667, 0.8333, 0.383], ["Ga", 0.0, 0.0, 0.383], ["Ga", 0.1667, 0.3333, 0.383], ["Ga", 0.3333, 0.6667, 0.383], ["Ga", 0.3333, 0.1667, 0.383], ["Ga", 0.5, 0.5, 0.383], ["Ga", 0.6667, 0.8333, 0.383], ["Ga", 0.5, 0.0, 0.383], ["Ga", 0.6667, 0.3333, 0.383], ["Ga", 0.8333, 0.6667, 0.383], ["Ga", 0.8333, 0.1667, 0.383], ["N", 0.1667, 0.6667, 0.3691], ["N", 0.3333, 1.0, 0.3691], ["N", 0.1667, 0.1667, 0.3691], ["N", 0.3333, 0.5, 0.3691], ["N", 0.5, 0.8333, 0.3691], ["N", 0.5, 0.3333, 0.3691], ["N", 0.6667, 0.6667, 0.3691], ["N", 0.8333, 1.0, 0.3691], ["N", 0.6667, 0.1667, 0.3691], ["N", 0.8333, 0.5, 0.3691], ["N", 0.0, 0.8333, 0.3691], ["N", 1.0, 0.3333, 0.3691], ["H", 0.3333, 1.0, 0.347], ["H", 0.1667, 0.1667, 0.347], ["H", 0.3333, 0.5, 0.347], ["H", 0.5, 0.8333, 0.347], ["H", 0.6667, 0.6667, 0.347], ["H", 0.6667, 0.1667, 0.347], ["H", 0.8333, 0.5, 0.347], ["H", 0.0, 0.8333, 0.347], ["H", 1.0, 0.3333, 0.347], ["Ga", 0.9977, 0.5013, 0.0089], ["Ga", 0.1706, 0.8381, 0.0006], ["Ga", 0.0012, 0.0004, 0.0019], ["Ga", 0.1676, 0.3345, 0.0007], ["Ga", 0.3345, 0.6655, 0.9983], ["Ga", 0.3353, 0.1702, 0.0014], ["Ga", 0.4976, 0.4992, 0.9993], ["Ga", 0.6711, 0.8335, 0.9981], ["Ga", 0.5009, 0.9991, 0.9973], ["Ga", 0.6652, 0.3339, 0.9993], ["Ga", 0.8393, 0.665, 0.9999], ["Ga", 0.8358, 0.1688, 0.9974], ["N", 0.1688, 0.6689, 0.0131], ["N", 0.3378, 0.0028, 0.0139], ["N", 0.1667, 0.1682, 0.0143], ["N", 0.3334, 0.5015, 0.0138], ["N", 0.5008, 0.8326, 0.0126], ["N", 0.5012, 0.3362, 0.0142], ["N", 0.6691, 0.6648, 0.0125], ["N", 0.8345, 0.0025, 0.0137], ["N", 0.6674, 0.1662, 0.0122], ["N", 0.8297, 0.4964, 0.0159], ["N", 0.0032, 0.8346, 0.0147], ["N", 0.0006, 0.3342, 0.0142], ["Ga", 0.1696, 0.6692, 0.057], ["Ga", 0.3351, 0.0009, 0.0562], ["Ga", 0.1668, 0.1666, 0.0567], ["Ga", 0.3341, 0.5007, 0.0562], ["Ga", 0.5009, 0.834, 0.0553], ["Ga", 0.5006, 0.3343, 0.0564], ["Ga", 0.6667, 0.6667, 0.0555], ["Ga", 0.8327, 0.0, 0.056], ["Ga", 0.6666, 0.1662, 0.0551], ["Ga", 0.8305, 0.4994, 0.0579], ["Ga", 0.0003, 0.8334, 0.0567], ["Ga", 0.9995, 0.3307, 0.0572], ["N", 0.0, 0.5, 0.0702], ["N", 0.1667, 0.8333, 0.0702], ["N", 0.0, 0.0, 0.0702], ["N", 0.1667, 0.3333, 0.0702], ["N", 0.3333, 0.6667, 0.0702], ["N", 0.3333, 0.1667, 0.0702], ["N", 0.5, 0.5, 0.0702], ["N", 0.6667, 0.8333, 0.0702], ["N", 0.5, 0.0, 0.0702], ["N", 0.6667, 0.3333, 0.0702], ["N", 0.8333, 0.6667, 0.0702], ["N", 0.8333, 0.1667, 0.0702], ["Ga", 0.0, 0.5, 0.1126], ["Ga", 0.1667, 0.8333, 0.1126], ["Ga", 0.0, 0.0, 0.1126], ["Ga", 0.1667, 0.3333, 0.1126], ["Ga", 0.3333, 0.6667, 0.1126], ["Ga", 0.3333, 0.1667, 0.1126], ["Ga", 0.5, 0.5, 0.1126], ["Ga", 0.6667, 0.8333, 0.1126], ["Ga", 0.5, 0.0, 0.1126], ["Ga", 0.6667, 0.3333, 0.1126], ["Ga", 0.8333, 0.6667, 0.1126], ["Ga", 0.8333, 0.1667, 0.1126], ["N", 0.1667, 0.6667, 0.1265], ["N", 0.3333, 1.0, 0.1265], ["N", 0.1667, 0.1667, 0.1265], ["N", 0.3333, 0.5, 0.1265], ["N", 0.5, 0.8333, 0.1265], ["N", 0.5, 0.3333, 0.1265], ["N", 0.6667, 0.6667, 0.1265], ["N", 0.8333, 1.0, 0.1265], ["N", 0.6667, 0.1667, 0.1265], ["N", 0.8333, 0.5, 0.1265], ["N", 0.0, 0.8333, 0.1265], ["N", 1.0, 0.3333, 0.1265], ["Ga", 0.1667, 0.6667, 0.1689], ["Ga", 0.3333, 1.0, 0.1689], ["Ga", 0.1667, 0.1667, 0.1689], ["Ga", 0.3333, 0.5, 0.1689], ["Ga", 0.5, 0.8333, 0.1689], ["Ga", 0.5, 0.3333, 0.1689], ["Ga", 0.6667, 0.6667, 0.1689], ["Ga", 0.8333, 1.0, 0.1689], ["Ga", 0.6667, 0.1667, 0.1689], ["Ga", 0.8333, 0.5, 0.1689], ["Ga", 0.0, 0.8333, 0.1689], ["Ga", 1.0, 0.3333, 0.1689], ["N", 0.0, 0.5, 0.1828], ["N", 0.1667, 0.8333, 0.1828], ["N", 0.0, 0.0, 0.1828], ["N", 0.1667, 0.3333, 0.1828], ["N", 0.3333, 0.6667, 0.1828], ["N", 0.3333, 0.1667, 0.1828], ["N", 0.5, 0.5, 0.1828], ["N", 0.6667, 0.8333, 0.1828], ["N", 0.5, 0.0, 0.1828], ["N", 0.6667, 0.3333, 0.1828], ["N", 0.8333, 0.6667, 0.1828], ["N", 0.8333, 0.1667, 0.1828], ["Ga", 0.0, 0.5, 0.2252], ["Ga", 0.1667, 0.8333, 0.2252], ["Ga", 0.0, 0.0, 0.2252], ["Ga", 0.1667, 0.3333, 0.2252], ["Ga", 0.3333, 0.6667, 0.2252], ["Ga", 0.3333, 0.1667, 0.2252], ["Ga", 0.5, 0.5, 0.2252], ["Ga", 0.6667, 0.8333, 0.2252], ["Ga", 0.5, 0.0, 0.2252], ["Ga", 0.6667, 0.3333, 0.2252], ["Ga", 0.8333, 0.6667, 0.2252], ["Ga", 0.8333, 0.1667, 0.2252], ["N", 0.1667, 0.6667, 0.2391], ["N", 0.3333, 1.0, 0.2391], ["N", 0.1667, 0.1667, 0.2391], ["N", 0.3333, 0.5, 0.2391], ["N", 0.5, 0.8333, 0.2391], ["N", 0.5, 0.3333, 0.2391], ["N", 0.6667, 0.6667, 0.2391], ["N", 0.8333, 1.0, 0.2391], ["N", 0.6667, 0.1667, 0.2391], ["N", 0.8333, 0.5, 0.2391], ["N", 0.0, 0.8333, 0.2391], ["N", 1.0, 0.3333, 0.2391], ["H", 0.3333, 1.0, 0.2612], ["H", 0.1667, 0.1667, 0.2612], ["H", 0.3333, 0.5, 0.2612], ["H", 0.5, 0.8333, 0.2612], ["H", 0.6667, 0.6667, 0.2612], ["H", 0.6667, 0.1667, 0.2612], ["H", 0.8333, 0.5, 0.2612], ["H", 0.0, 0.8333, 0.2612], ["H", 1.0, 0.3333, 0.2612], ["Zr", 0.3353, 0.0323, 0.9363], ["Zr", 0.9396, 0.3238, 0.7973], ["O", 0.872, 0.2397, 0.6454], ["O", 0.9975, 0.0221, 0.6513], ["Zr", 0.9993, 0.8232, 0.9398], ["O", 0.5302, 0.5157, 0.6454], ["O", 0.2286, 0.9769, 0.7969], ["O", 0.4301, 0.7622, 0.8959], ["Zr", 0.8564, 0.0204, 0.9376], ["Zr", 0.3781, 0.4991, 0.6684], ["Zr", 0.4107, 0.911, 0.8714], ["O", 0.4466, 0.9058, 0.705], ["Zr", 0.9437, 0.1327, 0.7448], ["La", 0.2539, 0.763, 0.8071], ["La", 0.5258, 0.4196, 0.744], ["N", 0.4908, 0.9323, 0.7661], ["N", 0.9129, 0.5261, 0.6905], ["O", 0.7482, 0.0808, 0.7249], ["Zr", 0.6934, 0.7191, 0.6759], ["O", 0.6198, 0.2785, 0.7094], ["O", 0.315, 0.185, 0.6477], ["O", 0.9981, 0.9847, 0.9607], ["O", 0.3104, 0.1718, 0.851], ["O", 0.8686, 0.0445, 0.8439], ["La", 0.2234, 0.9809, 0.7472], ["O", 0.3041, 0.188, 0.9099], ["O", 0.1685, 0.3446, 0.9605], ["N", 0.6793, 0.8418, 0.9571], ["O", 0.1875, 0.3353, 0.6484], ["N", 0.2152, 0.7786, 0.8553], ["N", 0.8811, 0.6513, 0.9612], ["O", 0.1351, 0.3142, 0.8299], ["Zr", 0.1497, 0.1677, 0.6773], ["O", 0.5348, 0.0109, 0.647], ["N", 0.8641, 0.1873, 0.9565], ["N", 0.0328, 0.2287, 0.7036], ["O", 0.6667, 0.8093, 0.7528], ["N", 0.4659, 0.0886, 0.8967], ["O", 0.6611, 0.7436, 0.8471], ["La", 0.038, 0.0384, 0.8082], ["Zr", 0.0269, 0.7358, 0.8727], ["La", 0.7052, 0.5939, 0.8163], ["La", 0.6603, 0.9221, 0.8083], ["N", 0.8788, 0.3105, 0.839], ["N", 0.3706, 0.5677, 0.7562], ["O", 0.4724, 0.4484, 0.8967], ["Zr", 0.8233, 0.4131, 0.8668], ["N", 0.4879, 0.9908, 0.9548], ["O", 0.017, 0.9072, 0.8526], ["Zr", 0.6224, 0.1443, 0.7448], ["Zr", 0.5021, 0.8195, 0.9384], ["O", 0.453, 0.1832, 0.7576], ["O", 0.627, 0.5396, 0.7012], ["La", 0.0505, 0.4518, 0.6678], ["N", 0.2331, 0.8331, 0.653], ["O", 0.707, 0.9515, 0.9042], ["O", 0.2072, 0.0418, 0.6985], ["La", 0.9342, 0.5242, 0.7432], ["Zr", 0.4215, 0.8096, 0.6659], ["La", 0.461, 0.1539, 0.8105], ["Zr", 0.9913, 0.2425, 0.8659], ["N", 0.8169, 0.6622, 0.6524], ["N", 0.1063, 0.3138, 0.7667], ["O", 0.4747, 0.6768, 0.6947], ["O", 0.0618, 0.5355, 0.7871], ["N", 0.9959, 0.087, 0.8958], ["O", 0.1633, 0.9073, 0.9054], ["Zr", 0.293, 0.4521, 0.7951], ["O", 0.6358, 0.3057, 0.6465], ["N", 0.3008, 0.6113, 0.6474], ["N", 0.1945, 0.4037, 0.9003], ["O", 0.017, 0.7634, 0.7354], ["O", 0.8361, 0.8496, 0.7039], ["Zr", 0.3097, 0.3502, 0.933], ["O", 0.3217, 0.3569, 0.7033], ["O", 0.8831, 0.5971, 0.844], ["O", 0.4735, 0.4846, 0.9584], ["La", 0.6829, 0.5488, 0.9321], ["N", 0.0174, 0.0037, 0.7549], ["Zr", 0.8113, 0.8865, 0.876], ["O", 0.8873, 0.2962, 0.8963], ["La", 0.0639, 0.4495, 0.9311], ["O", 0.8408, 0.8175, 0.7959], ["O", 0.334, 0.1818, 0.9613], ["O", 0.4509, 0.4101, 0.7963], ["La", 0.034, 0.7927, 0.6809], ["O", 0.8614, 0.1058, 0.7874], ["La", 0.6842, 0.1986, 0.9294], ["Zr", 0.7195, 0.4523, 0.6773], ["O", 0.6164, 0.3486, 0.8442], ["O", 0.1522, 0.5465, 0.7128], ["La", 0.7888, 0.0597, 0.6761], ["O", 0.1875, 0.8639, 0.9601], ["N", 0.7727, 0.2953, 0.7697], ["O", 0.6677, 0.3515, 0.9598], ["O", 0.3562, 0.6202, 0.8202], ["La", 0.4357, 0.1118, 0.6754], ["Zr", 0.4859, 0.7817, 0.7391], ["Zr", 0.8482, 0.7983, 0.7504], ["O", 0.33, 0.6647, 0.9578], ["La", 0.3718, 0.5606, 0.8699], ["O", 0.9804, 0.565, 0.8959], ["Zr", 0.4827, 0.2754, 0.8801], ["Zr", 0.2075, 0.4212, 0.7299], ["N", 0.6382, 0.8382, 0.6507], ["Zr", 0.1516, 0.0598, 0.8813], ["N", 0.4928, 0.9695, 0.8317], ["O", 0.7507, 0.5801, 0.7623], ["O", 0.6788, 0.3753, 0.8997], ["N", 0.8679, 0.7675, 0.9027]]}, "structure_after_r2scan": {"lattice_angstrom": [[9.567, 5.524, 0.0], [-9.567, 5.524, 0.0], [0.0, 0.0, 46.133]], "sites_fractional": [["Ga", 0.9984, 0.5031, 0.5977], ["Ga", 0.1803, 0.8362, 0.6138], ["Ga", 0.9967, 0.9992, 0.6106], ["Ga", 0.1715, 0.332, 0.6076], ["Ga", 0.3254, 0.654, 0.6077], ["Ga", 0.3299, 0.1699, 0.6083], ["Ga", 0.5077, 0.5033, 0.6053], ["Ga", 0.6596, 0.8334, 0.6105], ["Ga", 0.5036, 0.0012, 0.6073], ["Ga", 0.6594, 0.3255, 0.6075], ["Ga", 0.831, 0.6691, 0.6119], ["Ga", 0.8369, 0.1751, 0.6073], ["N", 0.1671, 0.6691, 0.5933], ["N", 0.3366, 0.0049, 0.5952], ["N", 0.1608, 0.1629, 0.594], ["N", 0.3358, 0.4952, 0.5929], ["N", 0.4918, 0.8278, 0.5942], ["N", 0.4982, 0.3323, 0.5932], ["N", 0.6714, 0.6737, 0.5939], ["N", 0.8313, 0.0021, 0.5957], ["N", 0.6688, 0.1667, 0.593], ["N", 0.8276, 0.4988, 0.5949], ["N", 0.005, 0.8337, 0.5978], ["N", 0.0075, 0.3384, 0.5931], ["Ga", 0.1701, 0.6709, 0.551], ["Ga", 0.3334, 0.0005, 0.5529], ["Ga", 0.1656, 0.1653, 0.5521], ["Ga", 0.3337, 0.4995, 0.5513], ["Ga", 0.4997, 0.8328, 0.5523], ["Ga", 0.4988, 0.3325, 0.5515], ["Ga", 0.6681, 0.6689, 0.5522], ["Ga", 0.833, 0.9992, 0.553], ["Ga", 0.6665, 0.1662, 0.5514], ["Ga", 0.8292, 0.5004, 0.5514], ["Ga", 0.0015, 0.8337, 0.5542], ["Ga", 0.0013, 0.3315, 0.5506], ["N", 0.0, 0.5, 0.538], ["N", 0.1667, 0.8333, 0.538], ["N", 0.0, 0.0, 0.538], ["N", 0.1667, 0.3333, 0.538], ["N", 0.3333, 0.6667, 0.538], ["N", 0.3333, 0.1667, 0.538], ["N", 0.5, 0.5, 0.538], ["N", 0.6667, 0.8333, 0.538], ["N", 0.5, 0.0, 0.538], ["N", 0.6667, 0.3333, 0.538], ["N", 0.8333, 0.6667, 0.538], ["N", 0.8333, 0.1667, 0.538], ["Ga", 0.0, 0.5, 0.4956], ["Ga", 0.1667, 0.8333, 0.4956], ["Ga", 0.0, 0.0, 0.4956], ["Ga", 0.1667, 0.3333, 0.4956], ["Ga", 0.3333, 0.6667, 0.4956], ["Ga", 0.3333, 0.1667, 0.4956], ["Ga", 0.5, 0.5, 0.4956], ["Ga", 0.6667, 0.8333, 0.4956], ["Ga", 0.5, 0.0, 0.4956], ["Ga", 0.6667, 0.3333, 0.4956], ["Ga", 0.8333, 0.6667, 0.4956], ["Ga", 0.8333, 0.1667, 0.4956], ["N", 0.1667, 0.6667, 0.4817], ["N", 0.3333, 1.0, 0.4817], ["N", 0.1667, 0.1667, 0.4817], ["N", 0.3333, 0.5, 0.4817], ["N", 0.5, 0.8333, 0.4817], ["N", 0.5, 0.3333, 0.4817], ["N", 0.6667, 0.6667, 0.4817], ["N", 0.8333, 1.0, 0.4817], ["N", 0.6667, 0.1667, 0.4817], ["N", 0.8333, 0.5, 0.4817], ["N", 0.0, 0.8333, 0.4817], ["N", 1.0, 0.3333, 0.4817], ["Ga", 0.1667, 0.6667, 0.4393], ["Ga", 0.3333, 1.0, 0.4393], ["Ga", 0.1667, 0.1667, 0.4393], ["Ga", 0.3333, 0.5, 0.4393], ["Ga", 0.5, 0.8333, 0.4393], ["Ga", 0.5, 0.3333, 0.4393], ["Ga", 0.6667, 0.6667, 0.4393], ["Ga", 0.8333, 1.0, 0.4393], ["Ga", 0.6667, 0.1667, 0.4393], ["Ga", 0.8333, 0.5, 0.4393], ["Ga", 0.0, 0.8333, 0.4393], ["Ga", 1.0, 0.3333, 0.4393], ["N", 0.0, 0.5, 0.4254], ["N", 0.1667, 0.8333, 0.4254], ["N", 0.0, 0.0, 0.4254], ["N", 0.1667, 0.3333, 0.4254], ["N", 0.3333, 0.6667, 0.4254], ["N", 0.3333, 0.1667, 0.4254], ["N", 0.5, 0.5, 0.4254], ["N", 0.6667, 0.8333, 0.4254], ["N", 0.5, 0.0, 0.4254], ["N", 0.6667, 0.3333, 0.4254], ["N", 0.8333, 0.6667, 0.4254], ["N", 0.8333, 0.1667, 0.4254], ["Ga", 0.0, 0.5, 0.383], ["Ga", 0.1667, 0.8333, 0.383], ["Ga", 0.0, 0.0, 0.383], ["Ga", 0.1667, 0.3333, 0.383], ["Ga", 0.3333, 0.6667, 0.383], ["Ga", 0.3333, 0.1667, 0.383], ["Ga", 0.5, 0.5, 0.383], ["Ga", 0.6667, 0.8333, 0.383], ["Ga", 0.5, 0.0, 0.383], ["Ga", 0.6667, 0.3333, 0.383], ["Ga", 0.8333, 0.6667, 0.383], ["Ga", 0.8333, 0.1667, 0.383], ["N", 0.1667, 0.6667, 0.3691], ["N", 0.3333, 1.0, 0.3691], ["N", 0.1667, 0.1667, 0.3691], ["N", 0.3333, 0.5, 0.3691], ["N", 0.5, 0.8333, 0.3691], ["N", 0.5, 0.3333, 0.3691], ["N", 0.6667, 0.6667, 0.3691], ["N", 0.8333, 1.0, 0.3691], ["N", 0.6667, 0.1667, 0.3691], ["N", 0.8333, 0.5, 0.3691], ["N", 0.0, 0.8333, 0.3691], ["N", 1.0, 0.3333, 0.3691], ["H", 0.3333, 1.0, 0.347], ["H", 0.1667, 0.1667, 0.347], ["H", 0.3333, 0.5, 0.347], ["H", 0.5, 0.8333, 0.347], ["H", 0.6667, 0.6667, 0.347], ["H", 0.6667, 0.1667, 0.347], ["H", 0.8333, 0.5, 0.347], ["H", 0.0, 0.8333, 0.347], ["H", 1.0, 0.3333, 0.347], ["Ga", 0.9963, 0.5014, 0.0079], ["Ga", 0.1695, 0.8372, 0.0007], ["Ga", 0.0002, 0.9995, 0.0019], ["Ga", 0.1671, 0.3342, 0.0007], ["Ga", 0.3343, 0.6647, 0.9986], ["Ga", 0.3347, 0.1693, 0.0014], ["Ga", 0.4973, 0.4987, 0.9989], ["Ga", 0.6695, 0.8325, 0.9985], ["Ga", 0.4995, 0.9978, 0.9973], ["Ga", 0.6643, 0.3316, 0.9993], ["Ga", 0.8371, 0.6634, 0.0002], ["Ga", 0.8349, 0.1674, 0.997], ["N", 0.1679, 0.668, 0.0133], ["N", 0.3366, 0.002, 0.0141], ["N", 0.1661, 0.1675, 0.0143], ["N", 0.3334, 0.5006, 0.0141], ["N", 0.4997, 0.832, 0.0132], ["N", 0.5008, 0.3356, 0.0142], ["N", 0.6677, 0.6639, 0.013], ["N", 0.8344, 0.0018, 0.0139], ["N", 0.6667, 0.1645, 0.0125], ["N", 0.8283, 0.4946, 0.0161], ["N", 0.0023, 0.8339, 0.0149], ["N", 0.9999, 0.3344, 0.014], ["Ga", 0.1692, 0.6688, 0.0567], ["Ga", 0.3351, 0.0009, 0.0561], ["Ga", 0.1667, 0.1666, 0.0565], ["Ga", 0.3342, 0.5006, 0.056], ["Ga", 0.5006, 0.8341, 0.0553], ["Ga", 0.5006, 0.3344, 0.0561], ["Ga", 0.6663, 0.6665, 0.0554], ["Ga", 0.8327, 0.0001, 0.0558], ["Ga", 0.6664, 0.1658, 0.055], ["Ga", 0.8305, 0.4991, 0.0577], ["Ga", 0.0002, 0.8335, 0.0566], ["Ga", 0.9993, 0.331, 0.0567], ["N", 0.0, 0.5, 0.0702], ["N", 0.1667, 0.8333, 0.0702], ["N", 0.0, 0.0, 0.0702], ["N", 0.1667, 0.3333, 0.0702], ["N", 0.3333, 0.6667, 0.0702], ["N", 0.3333, 0.1667, 0.0702], ["N", 0.5, 0.5, 0.0702], ["N", 0.6667, 0.8333, 0.0702], ["N", 0.5, 0.0, 0.0702], ["N", 0.6667, 0.3333, 0.0702], ["N", 0.8333, 0.6667, 0.0702], ["N", 0.8333, 0.1667, 0.0702], ["Ga", 0.0, 0.5, 0.1126], ["Ga", 0.1667, 0.8333, 0.1126], ["Ga", 0.0, 0.0, 0.1126], ["Ga", 0.1667, 0.3333, 0.1126], ["Ga", 0.3333, 0.6667, 0.1126], ["Ga", 0.3333, 0.1667, 0.1126], ["Ga", 0.5, 0.5, 0.1126], ["Ga", 0.6667, 0.8333, 0.1126], ["Ga", 0.5, 0.0, 0.1126], ["Ga", 0.6667, 0.3333, 0.1126], ["Ga", 0.8333, 0.6667, 0.1126], ["Ga", 0.8333, 0.1667, 0.1126], ["N", 0.1667, 0.6667, 0.1265], ["N", 0.3333, 1.0, 0.1265], ["N", 0.1667, 0.1667, 0.1265], ["N", 0.3333, 0.5, 0.1265], ["N", 0.5, 0.8333, 0.1265], ["N", 0.5, 0.3333, 0.1265], ["N", 0.6667, 0.6667, 0.1265], ["N", 0.8333, 1.0, 0.1265], ["N", 0.6667, 0.1667, 0.1265], ["N", 0.8333, 0.5, 0.1265], ["N", 0.0, 0.8333, 0.1265], ["N", 1.0, 0.3333, 0.1265], ["Ga", 0.1667, 0.6667, 0.1689], ["Ga", 0.3333, 1.0, 0.1689], ["Ga", 0.1667, 0.1667, 0.1689], ["Ga", 0.3333, 0.5, 0.1689], ["Ga", 0.5, 0.8333, 0.1689], ["Ga", 0.5, 0.3333, 0.1689], ["Ga", 0.6667, 0.6667, 0.1689], ["Ga", 0.8333, 1.0, 0.1689], ["Ga", 0.6667, 0.1667, 0.1689], ["Ga", 0.8333, 0.5, 0.1689], ["Ga", 0.0, 0.8333, 0.1689], ["Ga", 1.0, 0.3333, 0.1689], ["N", 0.0, 0.5, 0.1828], ["N", 0.1667, 0.8333, 0.1828], ["N", 0.0, 0.0, 0.1828], ["N", 0.1667, 0.3333, 0.1828], ["N", 0.3333, 0.6667, 0.1828], ["N", 0.3333, 0.1667, 0.1828], ["N", 0.5, 0.5, 0.1828], ["N", 0.6667, 0.8333, 0.1828], ["N", 0.5, 0.0, 0.1828], ["N", 0.6667, 0.3333, 0.1828], ["N", 0.8333, 0.6667, 0.1828], ["N", 0.8333, 0.1667, 0.1828], ["Ga", 0.0, 0.5, 0.2252], ["Ga", 0.1667, 0.8333, 0.2252], ["Ga", 0.0, 0.0, 0.2252], ["Ga", 0.1667, 0.3333, 0.2252], ["Ga", 0.3333, 0.6667, 0.2252], ["Ga", 0.3333, 0.1667, 0.2252], ["Ga", 0.5, 0.5, 0.2252], ["Ga", 0.6667, 0.8333, 0.2252], ["Ga", 0.5, 0.0, 0.2252], ["Ga", 0.6667, 0.3333, 0.2252], ["Ga", 0.8333, 0.6667, 0.2252], ["Ga", 0.8333, 0.1667, 0.2252], ["N", 0.1667, 0.6667, 0.2391], ["N", 0.3333, 1.0, 0.2391], ["N", 0.1667, 0.1667, 0.2391], ["N", 0.3333, 0.5, 0.2391], ["N", 0.5, 0.8333, 0.2391], ["N", 0.5, 0.3333, 0.2391], ["N", 0.6667, 0.6667, 0.2391], ["N", 0.8333, 1.0, 0.2391], ["N", 0.6667, 0.1667, 0.2391], ["N", 0.8333, 0.5, 0.2391], ["N", 0.0, 0.8333, 0.2391], ["N", 1.0, 0.3333, 0.2391], ["H", 0.3333, 1.0, 0.2612], ["H", 0.1667, 0.1667, 0.2612], ["H", 0.3333, 0.5, 0.2612], ["H", 0.5, 0.8333, 0.2612], ["H", 0.6667, 0.6667, 0.2612], ["H", 0.6667, 0.1667, 0.2612], ["H", 0.8333, 0.5, 0.2612], ["H", 0.0, 0.8333, 0.2612], ["H", 1.0, 0.3333, 0.2612], ["Zr", 0.3279, 0.0261, 0.9366], ["Zr", 0.919, 0.3076, 0.796], ["O", 0.8653, 0.234, 0.6453], ["O", 0.9902, 0.0145, 0.6512], ["Zr", 0.9911, 0.8157, 0.9406], ["O", 0.5234, 0.5096, 0.6456], ["O", 0.2113, 0.9608, 0.7969], ["O", 0.4202, 0.7592, 0.8963], ["Zr", 0.8533, 0.0152, 0.9372], ["Zr", 0.3709, 0.4916, 0.6685], ["Zr", 0.392, 0.8997, 0.8716], ["O", 0.4331, 0.8968, 0.7051], ["Zr", 0.9305, 0.1164, 0.7445], ["La", 0.2347, 0.7449, 0.8077], ["La", 0.5095, 0.4042, 0.7439], ["N", 0.4752, 0.9166, 0.7663], ["N", 0.9011, 0.5162, 0.6897], ["O", 0.736, 0.0718, 0.7248], ["Zr", 0.6846, 0.7123, 0.6759], ["O", 0.6076, 0.2705, 0.7094], ["O", 0.3091, 0.1798, 0.6478], ["O", 0.9936, 0.9803, 0.9611], ["O", 0.299, 0.1546, 0.8513], ["O", 0.8403, 0.0245, 0.8438], ["La", 0.2065, 0.9631, 0.7473], ["O", 0.2916, 0.1802, 0.91], ["O", 0.1683, 0.3427, 0.9611], ["N", 0.6764, 0.8403, 0.958], ["O", 0.1812, 0.3295, 0.6485], ["N", 0.1962, 0.7644, 0.8556], ["N", 0.8776, 0.6438, 0.962], ["O", 0.1102, 0.2812, 0.829], ["Zr", 0.1408, 0.1594, 0.6773], ["O", 0.527, 0.0039, 0.6472], ["N", 0.8607, 0.1812, 0.9564], ["N", 0.0212, 0.2175, 0.7034], ["O", 0.6487, 0.7943, 0.7529], ["N", 0.4544, 0.0783, 0.8974], ["O", 0.6389, 0.7223, 0.8492], ["La", 0.0197, 0.0199, 0.8082], ["Zr", 0.0123, 0.7258, 0.8731], ["La", 0.6864, 0.5754, 0.8161], ["La", 0.6412, 0.9041, 0.807], ["N", 0.8607, 0.2978, 0.8376], ["N", 0.3559, 0.55, 0.7566], ["O", 0.4717, 0.441, 0.897], ["Zr", 0.8094, 0.4026, 0.8661], ["N", 0.4829, 0.9866, 0.9554], ["O", 0.9949, 0.8951, 0.8544], ["Zr", 0.604, 0.1276, 0.7448], ["Zr", 0.5012, 0.8182, 0.9385], ["O", 0.434, 0.1656, 0.7569], ["O", 0.6176, 0.5328, 0.7013], ["La", 0.0418, 0.4434, 0.6682], ["N", 0.2261, 0.8285, 0.6532], ["O", 0.6949, 0.9425, 0.9053], ["O", 0.1966, 0.0325, 0.6986], ["La", 0.9137, 0.5083, 0.7426], ["Zr", 0.4145, 0.8033, 0.666], ["La", 0.4444, 0.139, 0.8101], ["Zr", 0.9642, 0.2197, 0.8629], ["N", 0.8085, 0.6568, 0.6525], ["N", 0.0908, 0.2981, 0.7664], ["O", 0.4651, 0.6692, 0.6947], ["O", 0.0407, 0.5183, 0.7859], ["N", 0.9817, 0.0801, 0.8954], ["O", 0.151, 0.8983, 0.9057], ["Zr", 0.2739, 0.4303, 0.7953], ["O", 0.626, 0.2977, 0.6463], ["N", 0.2945, 0.6056, 0.6476], ["N", 0.2041, 0.4097, 0.9023], ["O", 0.997, 0.7466, 0.7353], ["O", 0.823, 0.8428, 0.7044], ["Zr", 0.3089, 0.3504, 0.9326], ["O", 0.3114, 0.349, 0.7029], ["O", 0.8681, 0.5874, 0.8443], ["O", 0.4765, 0.4842, 0.9586], ["La", 0.6809, 0.5355, 0.9313], ["N", 0.0019, 0.9862, 0.7556], ["Zr", 0.7939, 0.8717, 0.8763], ["O", 0.8802, 0.2901, 0.8945], ["La", 0.0587, 0.4412, 0.93], ["O", 0.8186, 0.8003, 0.7962], ["O", 0.333, 0.1769, 0.9616], ["O", 0.4329, 0.3908, 0.7965], ["La", 0.0235, 0.7825, 0.6811], ["O", 0.8458, 0.0902, 0.7866], ["La", 0.6784, 0.1882, 0.9283], ["Zr", 0.7073, 0.4431, 0.6772], ["O", 0.6027, 0.3373, 0.844], ["O", 0.1377, 0.5349, 0.7136], ["La", 0.779, 0.054, 0.6763], ["O", 0.1812, 0.8584, 0.9607], ["N", 0.7504, 0.2781, 0.7698], ["O", 0.6668, 0.341, 0.9599], ["O", 0.33, 0.5946, 0.8208], ["La", 0.4243, 0.1015, 0.6757], ["Zr", 0.4679, 0.7655, 0.7392], ["Zr", 0.83, 0.7822, 0.7507], ["O", 0.3322, 0.6648, 0.9586], ["La", 0.3778, 0.5632, 0.87], ["O", 0.9589, 0.5564, 0.897], ["Zr", 0.4697, 0.2633, 0.88], ["Zr", 0.1936, 0.4085, 0.73], ["N", 0.63, 0.8311, 0.6508], ["Zr", 0.1384, 0.0516, 0.8816], ["N", 0.4729, 0.9498, 0.8319], ["O", 0.732, 0.5649, 0.7628], ["O", 0.6664, 0.3587, 0.8992], ["N", 0.8535, 0.7633, 0.9052]]}, "definitions": "The barrier for holes is the channel's valence edge less the insulator's, and that for electrons is the insulator's conduction edge less the channel's. By our own rule, the glass's valence edge passes over one filled level for every 20 anions, which in oxides usually puts it 0.2 to 0.7 eV under the highest, and with nitrogen can put it further. Its conduction edge passes over up to as many empty levels that are spread over fewer than ten atoms.", "run_times": ["r²SCAN and HSE06 on the channel's crystal (4 atoms): 11 s on 16 vCPUs (Intel Xeon).", "melt, quench and vibrations of the glass with PET-MAD, 6 runs (98 atoms): 1,452 to 1,570 s each on 4 vCPUs (AMD EPYC).", "r²SCAN relaxation of the glass in the DFT code, 6 runs (98 atoms): 128 to 1,403 s each on 16 vCPUs (AMD EPYC, Intel Xeon).", "levels of the glass in the DFT code, once with HSE06 and twice with dielectric-dependent PBE0, 6 runs (98 atoms): 231 to 624 s each on 16 vCPUs (AMD EPYC, Intel Xeon).", "melt and quench of the insulator on the channel with PET-MAD, 10 runs (278 atoms): 641 to 1,676 s each on 16 vCPUs (AMD EPYC, Intel Xeon).", "r²SCAN relaxation of the stack in the DFT code, 10 runs (368 atoms): 458 to 799 s each on 16 vCPUs (AMD EPYC, Intel Xeon)."]}